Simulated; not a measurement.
{"material": "Cu₅Sn₄ with Ga on 1 of 12 Sn sites", "family": "alloyed compounds of solder joints and wire bonds", "design": {"compound": "Cu5Sn4", "pad_additive": "none", "pad_percent": 10, "solder_additive": "Ga", "solder_percent": 10}, "formula": "Cu15Sn11Ga", "started_from": "a structure of the plain compound from a list of calculated crystals, which a learned potential may have relaxed", "space_group_of_that_start": "C2", "method": "r²SCAN, at 0 K, with the cell and atoms relaxed and without spin–orbit coupling", "check_against_measurements": {"summary": "For plain compounds the change of volume passed its check against diffraction, where differences between two missed by 1.6 percentage points (root mean square, 106 crystals), or 2.1 for those of Fe and Co (19). So did an additive's effect on it in alloys without Fe or Co, missing by 0.8 in 10 series. The heat was compared with calorimetry on 52 crystals, and on 11 additions, whose effects it missed by 3.7 kJ for each mole of atoms, against a bar of 2.5, and the energy above rivals is unchecked.", "properties": {"change of volume": {"bar": "missed, with an error in an additive's effect of 1.01 percentage points in alloys with Fe or Co, the only ones that missed, against a bar of 1 and 1.7 for predicting no change", "least_change_taken_as_resolved": "2.2 percentage points"}, "heat of reaction": {"bar": "missed, with an error in a change of 11 kJ for each mole of atoms, against a bar of 8 and 27 for predicting no change", "least_change_taken_as_resolved": "11.1 kJ/mol of atoms"}}}, "warnings": "The compound is in the lowest of the ordered structures that were tried, which isn't always the one that is known, and it may form only when hot or under pressure. Most measured compounds of Cu, Ni, Fe and Co give out more heat than is calculated, so a positive heat needn't mean that one doesn't form. The rivals are the elements and a list of binary compounds, calculated in the same way, with no solid solutions or ternary compounds. Phonons aren't tested.", "volume_change_on_forming_from_the_solid_elements_percent": -6.13, "heat_of_formation_kJ_per_mole_of_atoms": -3.42, "energy_above_its_rivals_kJ_per_mole_of_atoms": 2.02, "rivals_lowest_mixture_by_shares_of_the_atoms": {"Cu": 0.065, "Cu9Ga4": 0.12, "CuSn": 0.815}, "largest_move_of_an_atom_on_relaxing_angstrom": 0.11, "largest_strain_of_the_cells_shape_percent": 0.4, "passes_the_test_of_stability": true, "test_of_stability": "On relaxing, no atom moves by over 0.6 Å and the cell's shape strains by at most 12%. The crystal also lies at most 5 kJ for each mole of atoms above its rivals, or, if the compound without additives already lies above its own rivals, at most 5 kJ more than that.", "volume_cubic_angstrom_per_atom": 17.175, "density_g_per_cm3": 8.339, "structure_before_relaxing": {"cell_angstrom": [[7.2735, 0.0, 0.0], [-3.6367, 6.31, 0.0], [0.0, -0.0966, 10.0961]], "symbols": ["Cu", "Cu", "Cu", "Cu", "Cu", "Cu", "Cu", "Cu", "Cu", "Cu", "Cu", "Cu", "Cu", "Cu", "Cu", "Sn", "Sn", "Sn", "Sn", "Sn", "Sn", "Sn", "Sn", "Ga", "Sn", "Sn", "Sn"], "fractional_positions": [[0.32092, 0.0, 0.0], [0.99669, 0.01742, 0.62337], [0.97927, 0.98258, 0.37663], [0.01099, 0.01463, 0.87467], [0.99636, 0.98537, 0.12533], [0.31417, 0.34015, 0.74992], [0.97402, 0.65985, 0.25008], [0.31176, 0.6496, 0.62294], [0.66216, 0.3504, 0.37706], [0.31354, 0.66648, 0.87472], [0.64706, 0.33352, 0.12528], [0.61927, 0.32064, 0.87464], [0.29863, 0.67936, 0.12536], [0.63184, 0.33773, 0.62374], [0.29411, 0.66227, 0.37626], [0.67828, 0.0, 0.0], [0.65138, 0.0, 0.5], [0.94821, 0.32586, 0.75032], [0.62235, 0.67414, 0.24968], [0.95553, 0.6417, 0.98057], [0.31383, 0.3583, 0.01943], [0.97472, 0.66263, 0.51998], [0.31209, 0.33737, 0.48002], [0.32224, 0.98054, 0.73048], [0.34171, 0.01947, 0.26952], [0.67141, 0.70163, 0.75017], [0.96978, 0.29837, 0.24983]]}, "structure_after_relaxing": {"cell_angstrom": [[7.2769, 0.0138, -0.0021], [-3.6264, 6.2817, 0.0047], [-0.0032, -0.0904, 10.1336]], "symbols": ["Cu", "Cu", "Cu", "Cu", "Cu", "Cu", "Cu", "Cu", "Cu", "Cu", "Cu", "Cu", "Cu", "Cu", "Cu", "Sn", "Sn", "Sn", "Sn", "Sn", "Sn", "Sn", "Sn", "Ga", "Sn", "Sn", "Sn"], "fractional_positions": [[0.31832, -0.00106, -0.0067], [0.99982, 0.01404, 0.62488], [0.97628, 0.98569, 0.37783], [0.00997, 0.00993, 0.87266], [0.99409, 0.98738, 0.12493], [0.31506, 0.32508, 0.7484], [0.97414, 0.6622, 0.25232], [0.31591, 0.66591, 0.62671], [0.66235, 0.35031, 0.37802], [0.31489, 0.67609, 0.87162], [0.64641, 0.33342, 0.12504], [0.61843, 0.31284, 0.87237], [0.29856, 0.67978, 0.12508], [0.62825, 0.3259, 0.62484], [0.29806, 0.66572, 0.37753], [0.67642, -0.00013, -0.00237], [0.64846, -0.00011, 0.50405], [0.95554, 0.3295, 0.75048], [0.62217, 0.67354, 0.24888], [0.95489, 0.6408, 0.97996], [0.31399, 0.35901, 0.01636], [0.97851, 0.66515, 0.52363], [0.31322, 0.33835, 0.48278], [0.31985, 0.98104, 0.73415], [0.33832, 0.02155, 0.26723], [0.66784, 0.69506, 0.74998], [0.97254, 0.30298, 0.24933]]}, "additives_sites": "One ordered arrangement, the lowest that the learned potential PET-MAD found on relaxing candidates. It also gave the starting volume.", "unused_percentage": "Where the design's additive is \"none\", nothing is added, and the percentage beside it has no effect.", "run_times": ["search of arrangements with the learned potential PET-MAD (27 atoms): 20 s on 16 vCPUs (AMD EPYC).", "r²SCAN relaxation of the cell (27 atoms): 1,017 s on 16 vCPUs (Intel Xeon).", "r²SCAN relaxation of the cell (27 atoms): 671 s on 60 vCPUs (AMD EPYC).", "r²SCAN bands in the DFT code (27 atoms): 220 s on 60 vCPUs (AMD EPYC)."]}